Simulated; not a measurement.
{"series": "CH3N(C)CH3* + O* → CH3N(C)CH2* + OH*, on the clean faces of conductors", "what_changes": "the face", "about": "These values are gathered from the members' own records, and the series may have further members that aren't given here. A pair of members is compared in the methods that have both. The methods disagree on it if two put it in opposite orders, each by more than any stated margin, and it's otherwise too close to tell if one is within that margin. Signs are counted likewise. A percentage is null where the mean size is within the margin. Agreement between methods doesn't show that they're right.", "quantities": [{"quantity": "the reaction's energy, in eV", "methods_and_checks": ["Plane-wave PAW DFT. rev-vdW-DF2 made the structures and vibrations, from starts that learned potentials proposed, and r²SCAN+rVV10, optB88-vdW and RPBE are single points on those structures. optB88-vdW is close kin to rev-vdW-DF2, so their agreement shows little, and RPBE has no dispersion, so it binds large fragments too weakly. A star marks what is adsorbed. Each fragment is alone in its cell on a clean face, where a film that grows is crowded and rough. Energies are electronic, with no zero-point energy unless they say so. Against 9 binding energies of H, O and small molecules on Ru, Rh and Ir, derived from measurements, the mean absolute error was 0.33 eV (29% of the mean size) in rev-vdW-DF2, 0.49 (43%) in r²SCAN+rVV10, 0.33 (29%) in optB88-vdW and 0.29 (25%) in RPBE. In rev-vdW-DF2, all of them were too strong. RPBE's error is mostly that of NH₃ and two alkanes, which it binds too weakly or not at all. In rev-vdW-DF2, 7 differences between them of over 0.2 eV (0.61 on average) were 25% off, and 100% had the right sign. So rev-vdW-DF2 missed our pass mark (0.2 eV and 25%, with differences under 50% off and 85% right in sign). Trends between faces are barely tested. No measured case had a halogen, a precursor or a large ligand, or was on Mo or a compound."], "members": [{"member": "Ru(0001)", "rev-vdW-DF2": 0.71, "r²SCAN+rVV10": 0.75, "optB88-vdW": 0.77, "RPBE": 0.84}, {"member": "W(110)", "rev-vdW-DF2": 0.92, "r²SCAN+rVV10": 0.96, "optB88-vdW": 0.95, "RPBE": 1.03}], "agreement": {"margin": 0.05, "all methods but RPBE": {"on_each_member's_sign": {"agree": 2, "disagree": 0}, "on_each_pair's_order": {"agree": 1, "disagree": 0}}, "all methods": {"on_each_member's_sign": {"agree": 2, "disagree": 0}, "on_each_pair's_order": {"agree": 1, "disagree": 0}}, "r²SCAN+rVV10 against rev-vdW-DF2": {"on_each_member's_sign": {"agree": 2, "disagree": 0}, "on_each_pair's_order": {"agree": 1, "disagree": 0}, "mean_difference": 0.04, "mean_absolute_difference_as_percent_of_the_mean_size": 4.9, "mean_absolute_difference_in_changes_between_members_as_percent_of_their_mean_size": 0.0}, "optB88-vdW against rev-vdW-DF2": {"on_each_member's_sign": {"agree": 2, "disagree": 0}, "on_each_pair's_order": {"agree": 1, "disagree": 0}, "mean_difference": 0.045, "mean_absolute_difference_as_percent_of_the_mean_size": 5.5, "mean_absolute_difference_in_changes_between_members_as_percent_of_their_mean_size": 14.3}, "RPBE against rev-vdW-DF2": {"on_each_member's_sign": {"agree": 2, "disagree": 0}, "on_each_pair's_order": {"agree": 1, "disagree": 0}, "mean_difference": 0.12, "mean_absolute_difference_as_percent_of_the_mean_size": 14.7, "mean_absolute_difference_in_changes_between_members_as_percent_of_their_mean_size": 9.5}}}, {"quantity": "the barrier, as the rise from the reactants to the highest of them, the top and the products, in eV", "methods_and_checks": ["Plane-wave PAW DFT. rev-vdW-DF2 made the structures and vibrations, from starts that learned potentials proposed, and r²SCAN+rVV10, optB88-vdW and RPBE are single points on those structures. optB88-vdW is close kin to rev-vdW-DF2, so their agreement shows little, and RPBE has no dispersion, so it binds large fragments too weakly. A star marks what is adsorbed. Each fragment is alone in its cell on a clean face, where a film that grows is crowded and rough. Energies are electronic, with no zero-point energy unless they say so. Against 15 barriers of small molecules on Ru, Rh, Ir and NiAl, derived from measurements (three are those of functionals that match molecular beams, one of them RPBE), the mean absolute error was 0.41 eV (46% of the mean size) in rev-vdW-DF2, 0.50 (55%) in r²SCAN+rVV10, 0.35 (39%) in optB88-vdW and 0.16 (18%) in RPBE. On average rev-vdW-DF2 put the 7 from the gas 0.56 eV (77%) too low, the 5 splittings on the surface 0.29 eV (31%) too low and the 3 recombinations 0.28 eV (22%) too high. In rev-vdW-DF2, 29 differences between them of over 0.2 eV (0.87 on average) were 58% off, and 86% had the right sign. So rev-vdW-DF2 missed our pass mark (0.2 eV and 25%, with differences under 50% off and 85% right in sign). RPBE met it. Trends between faces are barely tested. No measured case had a halogen, a precursor or a large ligand, or was on Mo or a silicide."], "members": [{"member": "Ru(0001)", "rev-vdW-DF2": 1.69, "r²SCAN+rVV10": 1.91, "optB88-vdW": 1.71, "RPBE": 1.62}, {"member": "W(110)", "rev-vdW-DF2": 1.4, "r²SCAN+rVV10": 1.46, "optB88-vdW": 1.49, "RPBE": 1.54}], "agreement": {"margin": 0.05, "all methods but RPBE": {"on_each_member's_sign": {"agree": 2, "disagree": 0}, "on_each_pair's_order": {"agree": 1, "disagree": 0}}, "all methods": {"on_each_member's_sign": {"agree": 2, "disagree": 0}, "on_each_pair's_order": {"agree": 1, "disagree": 0}}, "r²SCAN+rVV10 against rev-vdW-DF2": {"on_each_member's_sign": {"agree": 2, "disagree": 0}, "on_each_pair's_order": {"agree": 1, "disagree": 0}, "mean_difference": 0.14, "mean_absolute_difference_as_percent_of_the_mean_size": 9.1, "mean_absolute_difference_in_changes_between_members_as_percent_of_their_mean_size": 55.2}, "optB88-vdW against rev-vdW-DF2": {"on_each_member's_sign": {"agree": 2, "disagree": 0}, "on_each_pair's_order": {"agree": 1, "disagree": 0}, "mean_difference": 0.055, "mean_absolute_difference_as_percent_of_the_mean_size": 3.6, "mean_absolute_difference_in_changes_between_members_as_percent_of_their_mean_size": 24.1}, "RPBE against rev-vdW-DF2": {"on_each_member's_sign": {"agree": 2, "disagree": 0}, "on_each_pair's_order": {"agree": 1, "disagree": 0}, "mean_difference": 0.035, "mean_absolute_difference_as_percent_of_the_mean_size": 6.8, "mean_absolute_difference_in_changes_between_members_as_percent_of_their_mean_size": 72.4}}}]}